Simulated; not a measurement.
{"formula": "CuCl2", "space_group": "C2/m", "property": "relaxed structure and ground state", "method": {"name": "rev-vdW-DF2", "program": "VASP 6.6.1", "in_general": "The crystal is relaxed with density functional theory in VASP, a plane-wave PAW code, using rev-vdW-DF2, a nonlocal van der Waals functional, with spin. DFT starts from a learned potential's guess (PET-MAD or PET-OMat) where that lies near the starting structure, and from the starting structure too where the guess goes far. A few collinear magnetic orders are tried wherever a moment survives, and the relaxation keeps the starting symmetry unless such an order lowers it. All this is at 0 K, for perfectly ordered crystals, without zero-point energy, spin–orbit coupling or a Hubbard U. VASP gives the energies, forces and stresses, and our own optimiser moves the atoms and the cell, with the stress corrected for the finite cutoff."}, "caution": "Some of these results are doubtful; see the notes after them.", "structure": {"cell": {"a": 6.945, "b": 3.3, "c": 6.669, "beta": 121.32}, "sites": [["Cu", "2a", 0, 0, 0], ["Cl", "4i", 0.2678, 0, 0.7594]], "relaxed_in": "rev-vdW-DF2", "starting_structure": "a measured one from the Crystallography Open Database", "before_relaxation": {"space_group": "C2/m", "cell": {"a": 6.904, "b": 3.299, "c": 6.635, "beta": 119.5}, "sites": [["Cu", "2a", 0, 0, 0], ["Cl", "4i", 0.2754, 0, 0.7706]]}}, "values": {"volume_Å3_per_atom": 21.76, "density_g_per_cm3": 3.42, "formation_energy_eV_per_atom": -0.656, "band_gap_eV": 0.38, "least_direct_gap_eV": 0.51, "magnetic_order": "antiferromagnetic", "net_spin_moment_μB_per_formula_unit": 0.0, "largest_atomic_spin_moment_μB": 0.45}, "measured": ["Measured at an unlisted temperature: a = 6.904 Å, b = 3.299 Å, c = 6.635 Å and β = 119.50° (Burns and Hawthorne, American Mineralogist 78, 187, 1993; COD 9001506). The relaxed volume is 0.7% smaller. In the measured cell, the relaxed fractional coordinates put every atom within 0.07 Å of its measured place."], "notes_on_the_results": {"notes": ["Relaxed CuCl₂: space group C2/m, 3 atoms in the primitive cell, 21.76 Å³ per atom, 3.42 g/cm³", "Neighbours: Cu has 6 Cl (4 at 2.28 and 2 at 3.02 Å). Cl has 3 Cu (2 at 2.28 and 1 at 3.02 Å, the nearest two 93° apart). The shortest Cu–Cu distance is 3.30 Å.", "The strongest bonds, judged by their lengths, form chains, and the shortest contact between those is Cu–Cl at 3.02 Å.", "Formation energy: −0.656 eV per atom, from fcc Cu (space group Fm-3m) and Cl₂ molecules.", "Magnetism: antiferromagnetic, with no net moment. Spins are opposed in half of the Cu–Cu pairs at 3.30 Å and in 3/4 at 3.84 Å. The moments within atomic spheres, whose radii are about 0.4 of each atom's shortest bond and so grow with it, are Cu ±0.45; Cl ±0.16 and 0.00 μB.", "This is the lowest state found from ten collinear starts. On the structure relaxed from parallel spins, rougher runs with fewer k-points give the states these energies in meV per Cu, by the share of Cu–Cu pairs that are opposed: this order (half at 3.32 Å, 3/4 at 3.83 Å and 1/4 at 5.95 Å), −28; half at 3.32 Å, 1/4 at 3.83 Å and 1/4 at 5.95 Å, −27; half at 3.32 Å, 3/4 at 3.83 Å and 3/4 at 5.95 Å, −27; none at 3.32 Å, none at 3.83 Å and all at 5.95 Å, −11.3; parallel, 0; all at 3.32 Å, half at 3.83 Å and half at 5.95 Å, +3.2. With each relaxed and with the full k-points, this state lies 31 meV per Cu below parallel spins. The list leaves out further states, from −10.6 up. In the list, the state at 0 is a metal.", "By our own fit to the orders' energies, the couplings compete. So a non-collinear order, which this search leaves out, is likely to be lower.", "This order strains the crystal by up to 0.4% and shifts atoms by up to 0.02 Å, which is averaged out in the structure above.", "Band gap (rev-vdW-DF2): 0.38 eV, indirect. The least direct gap is 0.51 eV. That is in the zone of the magnetic cell, which is 4 times as large as the crystal's primitive cell and folds its bands."]}, "run_times": {"this_calculation": ["VASP, rev-vdW-DF2 single point, 16 runs (light settings): from 15 s (3 atoms, 81 k-points, spin-polarised) to 2.6 min (12 atoms, 64 k-points, spin-polarised) on 16 vCPUs, summing to 17 min.", "The learned potential PET-OMat, finite-difference Hessian to precondition DFT's relaxation, 5 runs: from 6 s (3 atoms) to 8 s (12 atoms) on 4 vCPUs, summing to 34 s.", "VASP, rev-vdW-DF2 relaxation, 5 runs (spin-polarised): from 3.4 min (3 atoms, 324 k-points, 4 steps) to 11 min (12 atoms, 45 k-points, 5 steps) on 16 vCPUs (AMD EPYC), summing to 39 min.", "VASP, rev-vdW-DF2 single point with band energies (12 atoms, 120 k-points, bands at 475 k-points, spin-polarised): 14 min on 16 vCPUs (Intel Xeon).", "Together these used 19 vCPU-hours."]}}